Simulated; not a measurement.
{"formula": "V6GaSn", "space_group": "Amm2", "property": "electric field gradients and quadrupole couplings", "method": {"name": "r²SCAN", "program": "dft", "known_error": "In our tests on 74 crystals, none a known magnet or with a U, 83 quadrupole couplings lay typically 10% from the measured ones, but small ones can be far off, and in four salts with nearly degenerate d orbitals Fe's Mössbauer splittings were mostly 1.6 to 3 times too large."}, "notes": ["The gradients are for atoms at rest. Vzz is the tensor's principal value of largest size. A coupling is the size of eQVzz/h, for the isotope's tabulated quadrupole moment Q (Stone, IAEA, INDC(NDS)-0833, 2021). A site's number counts its element's sites in the structure's order.", "Spin–orbit coupling is left out, which can move the gradients at and beside Sn. In our tests it moved some heavy elements' by next to nothing, and Bi's in Bi₂Se₃ by over half.", "The gradients are those of the magnetic state, whose order, uneven filling of the orbitals or slight distortion can give a site a gradient or an asymmetry that the structure's symmetry forbids. Where it makes a site's atoms differ, the largest is given. An NQR line leaves out the hyperfine field of that order, which would split it.", "The remaining notes are on the crystal's structure and ground state.", "r²SCAN can give a metal moments that are too large, or that the real one lacks, and can choose the wrong order.", "r²SCAN's large moments on V made several metals' volumes over 5% too large in our tests."], "caution": "Some of these results are doubtful; see the notes after them.", "structure": {"cell": {"a": 4.384, "b": 5.94, "c": 9.039}, "sites": [["V", "2a", 0, 0, 0], ["V", "2b", 0.5, 0, 0.262], ["V", "4d", 0, 0.2316, 0.2335], ["V", "4e", 0.5, 0.2515, 0.5253], ["Ga", "2a", 0, 0, 0.4819], ["Sn", "2b", 0.5, 0, 0.7784]], "relaxed_in": "r²SCAN", "starting_structure": "a calculated one from the Alexandria database"}, "values": {"sites": {"V1": {"Vzz_1e21_V_per_m2": 1.16, "asymmetry": 0.47, "isotope": "51V", "quadrupole_coupling_size_MHz": 1.46, "highest_NQR_line_MHz": 0.305}, "V2": {"Vzz_1e21_V_per_m2": 2.62, "asymmetry": 0.76, "isotope": "51V", "quadrupole_coupling_size_MHz": 3.3, "highest_NQR_line_MHz": 0.664}, "V3": {"Vzz_1e21_V_per_m2": -2.31, "asymmetry": 0.85, "isotope": "51V", "quadrupole_coupling_size_MHz": 2.9, "highest_NQR_line_MHz": 0.574}, "V4": {"Vzz_1e21_V_per_m2": 2.77, "asymmetry": 0.86, "isotope": "51V", "quadrupole_coupling_size_MHz": 3.49, "highest_NQR_line_MHz": 0.688}, "Ga": {"Vzz_1e21_V_per_m2": 1.28, "asymmetry": 0.23, "Vzz_axis": "along c", "isotope": "69Ga", "quadrupole_coupling_size_MHz": 5.27, "highest_NQR_line_MHz": 2.66}, "Sn": {"Vzz_1e21_V_per_m2": -0.37, "asymmetry": 0.52}}}, "ground_state": {"method": "r²SCAN", "program": "dft", "energy_above_hull_meV_per_atom": 30, "magnetic_order": "antiferromagnetic"}, "notes_on_the_results": {"notes": ["By Löwdin's projections, Ga's p orbital along the axis of Vzz holds 0.92 electrons, and the two across it 1.00 each on average. These counts move charge from anions to cations, so they compare only between sites with like neighbours, and to about 0.03 electron. In our tests an imbalance of under 0.2 electron followed the gradient poorly.", "At V1, V2, V3, V4 and Sn, a coarser mesh of k-points may change the gradient by up to a quarter, or by 0.04 × 10²¹ V/m² where it is small.", "Where the asymmetry is near 1, Vzz's sign and axis say little."]}, "run_times": {"this_property": ["r²SCAN single point with electric field gradients, 2 runs (16 atoms, spin-polarised): 1.9 min (360 k-points) and 3.2 min (800 k-points) on 16 vCPUs (AMD EPYC).", "r²SCAN single point (16 atoms, 360 k-points, spin-polarised): 2.2 min on 16 vCPUs (AMD EPYC).", "Together these used 1.9 vCPU-hours."]}}